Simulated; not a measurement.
{"formula": "Mg2GaPN4", "space_group": "Pmn2_1", "property": "point defect", "of": {"defect": "Ga on N's site", "site": ["N", "4b", 0.2226, 0.8126, 0.089]}, "method": {"name": "HSE06 supercell at one k-point, with the atoms held where r²SCAN left them after a search in PBEsol, and corrected for its size", "program": "VASP 6.6.1, with our DFT code for the band gap and the permittivities, and pydefect 0.10.1 for the correction", "known_error": "This sort of defect wasn't checked systematically, but donors' levels deeper than 0.1 eV were 0.3 eV from measured ones on average, and anion vacancies' 0.5 eV."}, "notes": ["The remaining notes are on the crystal's structure and ground state.", "The gap in r²SCAN is typically 20 to 30% too narrow, by our tests."], "caution": "Some of these results are doubtful; see the notes after them.", "structure": {"cell": {"a": 6.144, "b": 5.633, "c": 5.075}, "sites": [["Mg", "4b", 0.2479, 0.171, 0], ["Ga", "2a", 0, 0.3542, 0.4933], ["P", "2a", 0, 0.6644, 0.9904], ["N", "2a", 0, 0.3924, 0.1112], ["N", "2a", 0, 0.6553, 0.667], ["N", "4b", 0.2226, 0.8126, 0.089]], "relaxed_in": "r²SCAN", "starting_structure": "a calculated one from the Alexandria database"}, "values": {"host_band_gap_eV": 4.05, "stable_charges": [4, 3, 2, 1, 0, -1, -2], "further_charges_may_be_stable": true, "transition_levels": [{"charges": "+4/+3", "above_valence_band_eV": 0.35, "below_conduction_band_eV": 3.7}, {"charges": "+3/+2", "above_valence_band_eV": 0.86, "below_conduction_band_eV": 3.19}, {"charges": "+2/+1", "above_valence_band_eV": 1.47, "below_conduction_band_eV": 2.58}, {"charges": "+1/0", "above_valence_band_eV": 2.27, "below_conduction_band_eV": 1.78}, {"charges": "0/-1", "above_valence_band_eV": 2.95, "below_conduction_band_eV": 1.1}, {"charges": "-1/-2", "above_valence_band_eV": 3.87, "below_conduction_band_eV": 0.17}]}, "ground_state": {"method": "r²SCAN", "program": "our DFT code", "energy_above_hull_meV_per_atom": 34, "magnetic_order": "none"}, "notes_on_the_results": {"notes": ["Charges from +4 to −2 were calculated, in a supercell of 64 atoms whose images lie 9.8 Å apart. There, at one mean-value k-point, away from Γ, VASP relaxed 24 defect structures with PBEsol, and then, with r²SCAN, the best at each charge that the defect held. A relaxation stops, often at its first step in the second functional, once it is predicted to gain under 4 meV more in the first or 8 meV in the second, and that gain is counted. One that runs out of steps may have up to 50 meV left. The size correction (after Kumagai and Oba) uses a static permittivity of 7.3 to 9.7 by axis. Of three sites it is on the one that is lowest at a charge of −2, by 1.07 and 1.70 eV in PBEsol. Its other charges were started only there, and on another site its levels may differ.", "VASP then ran HSE06 on seven of the defect's structures and on the perfect cell, with the atoms held. Those are the states that were stable in r²SCAN or might become so, and the hybrid hasn't tested any other charge. The valence-band top is the perfect cell's highest level, moved by r²SCAN's step from its k-point to the true top, and the gap of 4.0 eV is HSE06's by our DFT code.", "As the Fermi level rises through the gap, the defect's charge goes from +4 to +3, then +2, then +1, then 0, then −1, then −2. (+4/+3) lies 0.35 eV above the valence-band top and 3.70 eV below the conduction-band bottom. (+3/+2) lies 0.86 eV above the valence-band top and 3.19 eV below the conduction-band bottom. (+2/+1) lies 1.47 eV above the valence-band top and 2.58 eV below the conduction-band bottom. (+1/0) lies 2.27 eV above the valence-band top and 1.78 eV below the conduction-band bottom. (0/−1) lies 2.95 eV above the valence-band top and 1.10 eV below the conduction-band bottom. (−1/−2) lies 3.87 eV above the valence-band top and 0.17 eV below the conduction-band bottom.", "Counting from the valence-band top, the study from r²SCAN's energies, in the same gap, has (+4/+3) at 0.27 eV; (+3/+2) at 0.93 eV; (+2/+1) at 1.46 eV; (+1/0) at 2.33 eV; (0/−1) at 2.94 eV; (−1/−2) at 3.96 eV.", "At a charge of −2, it has 1 P at 2.15 Å, 1 Ga at 2.29 Å and 3 Mg at 2.31 to 2.91 Å, where N had 1 P at 1.68 Å, 1 Ga at 2.01 Å and 3 Mg at 2.07 to 3.00 Å, and lies 0.4 Å off the site. At a charge of −1, with one unpaired electron and 51% of the atoms' spin on one Ga, it has 1 P at 2.15 Å, 1 Ga at 2.30 Å and 2 Mg at 2.36 to 2.46 Å, where N had 1 P at 1.68 Å, 1 Ga at 2.01 Å and 2 Mg at 2.08 Å, and lies 0.4 Å off the site. At a charge of 0, it has 1 P at 2.16 Å, 1 Ga at 2.32 Å and 2 Mg at 2.36 to 2.67 Å, where N had 1 P at 1.68 Å, 1 Ga at 2.01 Å and 2 Mg at 2.08 Å, and lies 0.4 Å off the site. At a charge of +1, with one unpaired electron and 47% of the atoms' spin on one Ga, it has 1 P at 2.22 Å, 1 Ga at 2.34 Å and 2 Mg at 2.47 to 2.71 Å, where N had 1 P at 1.68 Å, 1 Ga at 2.01 Å and 2 Mg at 2.08 Å, and lies 0.4 Å off the site, and 2 Mg atoms have moved 0.6 to 0.8 Å away from the defect's site. At a charge of +2, it has 1 Ga at 2.38 Å, 1 P at 2.39 Å, 3 Mg at 2.70 to 3.05 Å and 2 N at 2.77 to 2.87 Å, where N had 1 P at 1.68 Å, 1 Ga at 2.01 Å and 3 Mg at 2.07 to 3.00 Å, and lies 0.7 Å off the site, and one Mg atom has moved 1.3 Å away from the defect's site.", "That near the conduction-band bottom, and at so high a charge, (−1/−2) may not lie in the gap at all, given the error of the correction for the cell's size.", "No charge more positive than +4 was calculated, though it may reach one, so a level may be missing. Only the nearest neighbours are listed, so longer bonds may be left out.", "In the study in r²SCAN, the last hole at a charge of +4 is bound hardly more deeply, if at all, than one that traps itself in the perfect crystal, which gains perhaps 0.16 eV with its self-interaction avoided. So it may belong or pass to the host, and that charge may not be stable. HSE06 often makes so wide a gap too narrow, by a few tenths of an eV or, in the widest, by over 2 eV, so levels may lie further from one edge or both than is given, and one just inside the true gap may be missed."]}, "run_times": {"this_property": ["Our DFT code, r²SCAN single point (16 atoms, 54 k-points): 19 s on 4 vCPUs (Intel Xeon Platinum 8375C).", "Our DFT code, HSE06 single point with band energies (16 atoms, 36 k-points, bands at 1 k-point): 40 s on 16 vCPUs (AMD EPYC).", "Our DFT code, r²SCAN single point with band energies (16 atoms, 108 k-points, bands at 4 k-points): 10 s on 4 vCPUs (Intel Xeon 6975P-C).", "Our DFT code, r²SCAN DFPT Γ-point phonons, permittivity and Born charges with their ground state (16 atoms, 54 k-points, further k-points of its own for the field's response): 47 s on 16 vCPUs (AMD EPYC).", "pydefect, finite-size charge corrections, 32 runs: 2 to 3 s each on 4 vCPUs, summing to 76 s.", "Its runs, timed or not, include those on the perfect crystal, and the semilocal search for the defect's structures."]}}